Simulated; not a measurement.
{"formula": "Ba2SrCa6", "space_group": "C2/m", "property": "orbital make-up of the electronic states", "method": {"name": "r²SCAN, with Löwdin's projections of the states", "program": "our DFT code", "known_error": "In our tests on 61 crystals, our DFT code and VASP agreed within 0.05 eV on a centre and 1 point on a share nine times in ten, but another choice of orbitals often changes a share by 10 to 60% of itself, and typically moves a centre by 0.1 eV, or by 0.3 for an early metal's d and 0.7 for a metal's p."}, "notes": ["Our DFT code projects the states on free atoms' orbitals, made orthogonal by Löwdin's method, and our own script averages over energy, so counts and shares are approximate.", "A shell's centre is the mean energy of the middle 80% of its filled states, over all its element's atoms, and its marks are the means around their 10% and 90% points. Its count includes its share of the bonds, so a formally empty shell has one too.", "Energies are from the Fermi level, and states are counted down to −17 eV. A shell may have gaps between its marks, so its centre is a mean and needn't be a level. Weight in a distant band can pull a mark far out, and the centre too.", "Densities of states are of both spins, and are converged to about 5%, except beside narrow peaks and in dips. Those at the Fermi level are averaged over about 0.1 eV, so beside a steep edge they take in its tail.", "The rest of the states lies in shells that aren't named, such as most elements' outer s, or in no orbital, as between the atoms. Most metals' empty p shells aren't projected on, so their neighbours' counts and shares take in part of that weight.", "The empty d shells of Ba, Sr and Ca are projected on for the shares, and not for the counts.", "The d shells of Ba, Sr and Ca are wide enough to take in part of the neighbours' states, so their weight at the Fermi level can be too high.", "These states are calculated without spin–orbit coupling, which would split Ba 5p."], "caution": "The crystal's structure or ground state is in some doubt; see the notes after the results.", "structure": {"cell": {"a": 20.751, "b": 4.193, "c": 10.529, "beta": 102.44}, "sites": [["Ba", "4i", 0.4233, 0, 0.6321], ["Sr", "2a", 0, 0, 0], ["Ca", "4i", 0.1058, 0, 0.7265], ["Ca", "4i", 0.251, 0, 0.3418], ["Ca", "4i", 0.3223, 0, 0.9642]], "relaxed_in": "r²SCAN", "starting_structure": "a calculated one from the Alexandria database"}, "values": {"filled_shells": {"Ba 5p": {"electrons_per_atom": 6.0, "centre_eV": -14.54, "lower_mark_eV": -14.7, "upper_mark_eV": -14.4}}, "states_at_the_fermi_level_per_eV_per_atom": 0.79, "mean_states_per_eV_per_atom_in_ranges_from_the_fermi_level": {"−1.5 to 0 eV": 0.83, "−0.3 to 0 eV": 0.86, "0 to 0.3 eV": 1.0, "0 to 1.5 eV": 1.62}, "shares_at_the_fermi_level_percent": {"Ca 3d": 42, "Ba 5d": 27, "Sr 4d": 8, "the rest": 23}, "states_at_the_fermi_level_per_eV_per_atom_of_its_element": {"Ba 5d": 0.96, "Sr 4d": 0.57, "Ca 3d": 0.49}}, "ground_state": {"method": "r²SCAN", "program": "our DFT code", "energy_above_hull_meV_per_atom": 18, "magnetic_order": "ferromagnetic", "kind_of_order_is_decided_in_this_method": false}, "notes_on_the_results": {"notes": ["Within 1.5 eV of the Fermi level the density of states, per eV and atom and averaged over about 0.1 eV, is highest (2.20) at +1.35 eV. Within 1.5 eV of the Fermi level it is lowest (0.62) at the lower end of that range.", "The remaining notes are on the crystal's structure and ground state.", "DFT often gives a metal weak moments that the real one lacks, so this one's may not be real."]}, "run_times": {"this_property": ["Our DFT code, r²SCAN single point with density of states, 6 runs (9 atoms, 1,792-point k-mesh for the density of states, spin-polarised): from 7.7 min to 36 min (both of those: 324 k-points) on 16 vCPUs (AMD EPYC), summing to 2.2 h.", "Our DFT code, r²SCAN single point with density of states, 2 runs (9 atoms, 1,014 k-points, 1,792-point k-mesh for the density of states, spin-polarised): 33 to 38 min each on 32 vCPUs (Intel Xeon).", "Our DFT code, r²SCAN single point with density of states, with its SCF unconverged, 2 runs (9 atoms, 1,014 k-points, 1,792-point k-mesh for the density of states, spin-polarised): 11 to 12 min each on 16 vCPUs (AMD EPYC).", "Together these used 79 vCPU-hours.", "Of these, the runs added for the analysis of the shells (methods run: r²SCAN) used 38 vCPU-hours.", "Of these, the runs added for the analysis of the Fermi level (methods run: r²SCAN) used 41 vCPU-hours.", "A calculation may also rest on runs that weren't added for it."]}}